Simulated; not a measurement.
{"formula": "K6Pb2O5", "space_group": "P-1", "property": "elastic stiffness", "method": {"name": "r²SCAN, from the stresses under strains of about 1% with the atoms relaxed, at 0 K", "program": "dft", "known_error": "In our tests of r²SCAN on semiconductors and insulators without moments, the bulk modulus was typically 6% from the measured one (167 crystals), and the shear modulus 4%, mostly too high (57)."}, "notes": ["The constants are the independent ones, in Voigt's notation, with x along a and y in the plane of a and b.", "The first three moduli are a polycrystal's, as Hill's means of Reuss's and Voigt's bounds, and they give the sound speeds and the Debye temperature. The hydrostatic bulk modulus is a single crystal's, in the limit of zero pressure. The minimum conductivity is Cahill's estimate of what vibrations alone would carry in the same solid fully disordered, at high temperature, and isn't the crystal's.", "An elastically stable crystal can still have unstable vibrations.", "The values leave out spin–orbit coupling.", "The remaining notes are on the crystal's structure and ground state.", "The gap in r²SCAN is typically 20 to 30% too narrow, by our tests."], "structure": {"cell": {"a": 6.408, "b": 7.6, "c": 12.455, "alpha": 78.82, "beta": 84.11, "gamma": 87.73}, "sites": [["K", "2i", 0.0678, 0.3928, 0.1349], ["K", "2i", 0.0906, 0.8672, 0.1246], ["K", "2i", 0.185, 0.0507, 0.3771], ["K", "2i", 0.1958, 0.5122, 0.378], ["K", "2i", 0.2771, 0.7005, 0.6254], ["K", "2i", 0.4198, 0.407, 0.8835], ["Pb", "2i", 0.2569, 0.2103, 0.6363], ["Pb", "2i", 0.4116, 0.8704, 0.8543], ["O", "2i", 0.0147, 0.242, 0.5265], ["O", "2i", 0.1173, 0.3827, 0.743], ["O", "2i", 0.1467, 0.9483, 0.7446], ["O", "2i", 0.245, 0.6735, 0.9777], ["O", "2i", 0.4212, 0.3067, 0.2422]], "relaxed_in": "r²SCAN", "starting_structure": "a calculated one from the Materials Project"}, "values": {"bulk_modulus_GPa": 25.5, "shear_modulus_GPa": 14.4, "young_modulus_GPa": 36.4, "poisson_ratio": 0.26, "elastically_stable": true, "elastic_constants_GPa": {"C11": 38.3, "C12": 15.9, "C13": 17.4, "C22": 44.0, "C23": 18.5, "C33": 47.7, "C44": 17.6, "C55": 15.4, "C66": 14.3, "C14": 2.0, "C15": 2.4, "C16": -1.3, "C24": 1.4, "C25": 0.9, "C26": -2.3, "C34": 0.3, "C35": 1.3, "C36": -2.1, "C45": -2.7, "C46": 0.8, "C56": -0.6}, "density_g_per_cm3": 4.09, "hydrostatic_bulk_modulus_GPa": 25.1, "bulk_modulus_bounds_GPa": [25.1, 26.0], "shear_modulus_bounds_GPa": [14.2, 14.7], "universal_anisotropy_index": 0.22, "bulk_over_shear_modulus": 1.77, "young_moduli_along_x_y_z_GPa": [29.2, 34.0, 36.3], "linear_compressibilities_along_x_y_z_per_TPa": [16.8, 12.8, 10.2], "longitudinal_sound_speed_km_per_s": 3.31, "transverse_sound_speed_km_per_s": 1.88, "mean_sound_speed_km_per_s": 2.09, "debye_temperature_K": 219, "minimum_lattice_thermal_conductivity_W_per_m_K": 0.49}, "ground_state": {"method": "r²SCAN", "program": "dft", "energy_above_hull_meV_per_atom": 0, "magnetic_order": "none"}, "run_times": {"this_property": ["r²SCAN relaxation in a fixed cell for the elastic constants, 10 runs (26 atoms, 36 k-points): from 35 s (3 steps) to 3.0 min (5 steps) on 4 vCPUs, summing to 14 min.", "r²SCAN relaxation in a fixed cell for the elastic constants, 2 runs (26 atoms, 36 k-points): 4 s (4 steps) and 4 s (5 steps) on one H100 GPU.", "r²SCAN relaxation in a fixed cell for the elastic constants (26 atoms, 36 k-points, 4 steps): 24 s on 16 vCPUs (AMD EPYC).", "Together these used 63 vCPU-minutes and 8 s of an H100."]}}